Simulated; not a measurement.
{"formula": "Tl3PbIn3I8", "space_group": "R-3m", "property": "orbital make-up of the electronic states", "method": {"name": "r²SCAN+rVV10, with Löwdin's projections of the states", "program": "our DFT code", "known_error": "In our tests on 61 crystals, our DFT code and VASP agreed within 0.05 eV on a centre and 1 point on a share nine times in ten, but another choice of orbitals often changes a share by 10 to 60% of itself, and typically moves a centre by 0.1 eV, or by 0.3 for an early metal's d and 0.7 for a metal's p."}, "notes": ["Our DFT code projects the states on free atoms' orbitals, made orthogonal by Löwdin's method, and our own script averages over energy, so counts and shares are approximate.", "A shell's centre is the mean energy of the middle 80% of its filled states, over all its element's atoms, and its marks are the means around their 10% and 90% points. Its count includes its share of the bonds, so a formally empty shell has one too.", "Energies are from the valence-band top, and states are counted down to −17 eV. A shell may have gaps between its marks, so its centre is a mean and needn't be a level. Weight in a distant band can pull a mark far out, and the centre too.", "The shares of the highest filled and the lowest empty state are means over any states that are degenerate with them. Those within 0.3 eV can differ, since a flatter band nearby can outweigh that state.", "The rest of the states lies in shells that aren't named, such as most elements' outer s, or in no orbital, as between the atoms.", "These states are calculated without spin–orbit coupling, which would split I 5p, In 5p, Pb 6p and Tl 6p.", "The remaining notes are on the crystal's structure and ground state.", "Without spin–orbit coupling, the gap in r²SCAN+rVV10 of a compound of Pb, Bi or Po can be far wider than the real one, as it is in PbTe and Bi₂Te₃.", "With spin–orbit coupling a gap in r²SCAN+rVV10 is usually too narrow, so it needn't be nearer the real one than the gap without."], "values": {"filled_shells": {"Tl 6s": {"electrons_per_atom": 2.0, "centre_eV": -4.79, "lower_mark_eV": -5.7, "upper_mark_eV": -1.3}, "Tl 6p": {"electrons_per_atom": 1.0, "centre_eV": null, "lower_mark_eV": null, "upper_mark_eV": -1.2}, "Pb 6s": {"electrons_per_atom": 2.0, "centre_eV": -7.9, "lower_mark_eV": -9.2, "upper_mark_eV": -2.8}, "Pb 6p": {"electrons_per_atom": 1.5, "centre_eV": null, "lower_mark_eV": null, "upper_mark_eV": -2.6}, "In 5s": {"electrons_per_atom": 1.9, "centre_eV": -3.03, "lower_mark_eV": -4.8, "upper_mark_eV": -0.5}, "In 5p": {"electrons_per_atom": 1.0, "centre_eV": null, "lower_mark_eV": null, "upper_mark_eV": -1.9}, "I 5p": {"electrons_per_atom": 5.2, "centre_eV": -2.43, "lower_mark_eV": -4.2, "upper_mark_eV": -1.2}}, "shares_within_0.3_eV_of_the_valence_band_top_percent": {"I 5p": 52, "In 5s": 31, "Tl 6s": 11, "Tl 6p": 3, "In 5p": 1, "the rest": 2}, "shares_within_0.3_eV_of_the_conduction_band_bottom_percent": {"In 5p": 34, "Tl 6p": 32, "Pb 6p": 13, "I 5p": 4, "the rest": 16}, "shares_of_the_highest_filled_state_percent": {"I 5p": 55, "In 5s": 30, "Tl 6s": 13, "the rest": 1}, "shares_of_the_lowest_empty_state_percent": {"In 5p": 41, "Tl 6p": 41, "the rest": 18}}, "structure": {"cell": {"a": 9.724, "c": 23.97}, "sites": [["Tl", "9d", 0.5, 0, 0.5], ["Pb", "3a", 0, 0, 0], ["In", "9e", 0.5, 0, 0], ["I", "6c", 0, 0, 0.251], ["I", "18h", 0.1586, 0.8414, 0.0783]], "relaxed_in": "r²SCAN+rVV10", "starting_structure": "a calculated one from the Alexandria database"}, "ground_state": {"method": "r²SCAN+rVV10", "program": "our DFT code", "energy_above_hull_meV_per_atom": 51, "magnetic_order": "none"}, "notes_on_the_results": {"notes": ["Part of Tl 6p lies far down, among the s bands, which pull its lower mark down to −12.7 eV, and can pull its centre too, which comes out at −4.11 eV, so neither is given as a value.", "Part of Pb 6p lies far down, among the s bands, which pull its lower mark down to −11.1 eV, and can pull its centre too, which comes out at −3.86 eV, so neither is given as a value.", "Part of In 5p lies far down, among the s bands, which pull its lower mark down to −12.7 eV, and can pull its centre too, which comes out at −4.06 eV, so neither is given as a value."]}, "run_times": {"this_property": ["Our DFT code, r²SCAN+rVV10 single point with density of states (15 atoms, 4×4×4 k-mesh, 7×7×7 k-mesh for the density of states): 37 s on 16 vCPUs (Intel Xeon)."]}}